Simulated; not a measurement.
{"formula": "La2RhPt3P4", "space_group": "P-4m2", "property": "plasma frequency and Fermi velocity", "method": {"name": "r²SCAN", "program": "The DFT code and BoltzTraP2 26.3.1", "known_error": "In our tests on 28 metals, its plasma frequencies missed the measured ones by 13% in the median and were mostly too high, most of all in the magnets Fe and FeSn, at 1.7 and 2.6 times the measured."}, "notes": ["BoltzTraP2 interpolated the bands from 1848 irreducible k-points. The sums over the Fermi surface are at 300 K, without spin–orbit coupling, averaged over magnetic domains. The plasma frequency is Drude's, unscreened. All electrons are taken to have one mean free path λ, which isn't calculated. Correlations that make electrons heavier are left out.", "These are the figures of the magnetic order that is given, and can change much with that order."], "caution": "The crystal's structure or ground state is in some doubt; see the notes after the results.", "structure": {"cell": {"a": 4.309, "c": 9.577}, "sites": [["La", "2g", 0, 0.5, 0.2523], ["Rh", "1a", 0, 0, 0], ["Pt", "1b", 0.5, 0.5, 0], ["Pt", "2g", 0, 0.5, 0.6137], ["P", "1c", 0.5, 0.5, 0.5], ["P", "1d", 0, 0, 0.5], ["P", "2g", 0, 0.5, 0.8695]], "relaxed_in": "r²SCAN", "starting_structure": "a calculated one from the Alexandria database"}, "values": {"plasma_frequency_eV": 2.97, "rms_fermi_velocity_1e5_m_per_s": 4.37, "resistivity_times_mean_free_path_1e-16_ohm_m2": 29.2, "lowest_plasma_frequency_eV": 2.7, "highest_plasma_frequency_eV": 3.1, "resistivity_times_mean_free_path_along_best_axis_1e-16_ohm_m2": 25.3, "resistivity_times_mean_free_path_along_worst_axis_1e-16_ohm_m2": 42.5}, "ground_state": {"method": "r²SCAN", "program": "dft", "energy_above_hull_meV_per_atom": 101, "magnetic_order": "antiferromagnetic", "kind_of_order_is_decided_in_this_method": false}, "notes_on_the_results": {"notes": ["The plasma frequency is 3.10 eV in the ab plane and 2.70 along c, with a root mean square of 2.97. On their own k-mesh, these sums have 0.31 states per eV and atom at the Fermi level.", "The resistivity times λ is 25.3 × 10⁻¹⁶ Ω m² in the ab plane and 42.5 along c, with a harmonic mean of 29.2.", "The remaining notes are on the crystal's structure and ground state.", "The magnetic order is undecided, since the lowest states are too close to rank with confidence. Only some starts reach its moments, and DFT often gives such a metal moments that the real one lacks, so this one's may not be real.", "The moments vanish in a run with spin–orbit coupling, so the magnetic order that is given may exist only without it."]}, "run_times": {"this_property": ["r²SCAN single point with band energies, 14 runs (20 atoms, 256 k-points, spin-polarised): from 86 s (bands at 50 k-points) to 5.2 min (bands at 108 k-points) on 16 vCPUs (AMD EPYC), summing to 42 min.", "BoltzTraP2, band interpolation and Boltzmann transport, 5 runs (20 atoms): from 3 s (16 bands, 50 irreducible k-points) to 25 s (20 bands, 1,848 irreducible k-points) on 4 vCPUs (AMD EPYC), summing to 47 s.", "Together these used 11 vCPU-hours."]}}